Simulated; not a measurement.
{"formula": "Pd2Cu5Au", "space_group": "I4/mmm", "property": "plasma frequency and Fermi velocity", "method": {"name": "r²SCAN", "program": "The DFT code and BoltzTraP2 26.3.1", "known_error": "In our tests on 28 metals, its plasma frequencies missed the measured ones by 13% in the median and were mostly too high, most of all in the magnets Fe and FeSn, at 1.7 and 2.6 times the measured."}, "notes": ["BoltzTraP2 interpolated the bands from 452 irreducible k-points. The sums over the Fermi surface are at 300 K, without spin–orbit coupling. The plasma frequency is Drude's, unscreened. All electrons are taken to have one mean free path λ, which isn't calculated. Correlations that make electrons heavier are left out."], "structure": {"cell": {"a": 5.454, "c": 7.103}, "sites": [["Pd", "4c", 0, 0.5, 0], ["Cu", "2a", 0, 0, 0], ["Cu", "8f", 0.25, 0.25, 0.25], ["Au", "2b", 0, 0, 0.5]], "relaxed_in": "r²SCAN", "starting_structure": "a calculated one from the Alexandria database"}, "values": {"plasma_frequency_eV": 6.61, "rms_fermi_velocity_1e5_m_per_s": 8.8, "resistivity_times_mean_free_path_1e-16_ohm_m2": 10.3, "lowest_plasma_frequency_eV": 6.38, "highest_plasma_frequency_eV": 7.05, "resistivity_times_mean_free_path_along_best_axis_1e-16_ohm_m2": 9.27, "resistivity_times_mean_free_path_along_worst_axis_1e-16_ohm_m2": 11.0}, "ground_state": {"method": "r²SCAN", "program": "dft", "energy_above_hull_meV_per_atom": 26, "magnetic_order": "none"}, "notes_on_the_results": {"notes": ["The plasma frequency is 6.38 eV in the ab plane and 7.05 along c, with a root mean square of 6.61. On their own k-mesh, these sums have 0.28 states per eV and atom at the Fermi level.", "The resistivity times λ is 11.0 × 10⁻¹⁶ Ω m² in the ab plane and 9.27 along c, with a harmonic mean of 10.3."]}, "run_times": {"this_property": ["r²SCAN single point with band energies, 2 runs (8 atoms, 432 k-points): 29 s (bands at 75 k-points) and 45 s (bands at 183 k-points) on 4 vCPUs (Intel Xeon).", "r²SCAN single point with band energies, 3 runs (8 atoms, 432 k-points): from 13 s (bands at 320 k-points) to 15 s (bands at 452 k-points) on 16 vCPUs (AMD EPYC), summing to 42 s.", "BoltzTraP2, band interpolation and Boltzmann transport, 3 runs (8 atoms, 5 bands): from 10 s (183 irreducible k-points) to 15 s (452 irreducible k-points) on 4 vCPUs (AMD EPYC), summing to 36 s.", "Together these used 19 vCPU-minutes."]}}